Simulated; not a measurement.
{"formula": "Y2Au3Al6", "space_group": "P-62m", "property": "relaxed structure and formation energy", "method": {"name": "r²SCAN", "program": "our DFT code", "known_error": "On alloys and other crystals with few anions or none in our tests, it missed measured formation enthalpies by 0.05 eV per atom and volumes by 1.5% on average. Its competing phases and elements may have used any of our builds. Put on one zero, their energies agreed within 0.13 meV per atom in nine of ten, but about one magnetic run in fifty ended in another state."}, "notes": ["A learned potential took the relaxation's first steps, and DFT finished it. No distortion of lower symmetry was looked for, except any that an order of spins or orbitals brings, so the crystal may be unstable against one.", "The values with spin–orbit coupling rest on a further run, with no atom moved. All the others leave it out. In our tests on six compounds, our DFT code and VASP differed by 0.01 eV per atom on average in the coupling's effect on the formation energy.", "The hull is built from a list of measured and predicted phases of these elements, in the same method. Most of those were relaxed by a learned potential and then loosely by DFT, which in a few left the potential's cell as it was.", "In our tests the cohesive energies of 22 transition metals missed by 0.4 eV per atom on average, and a compound carries its elements' errors in proportion.", "The states at the Fermi level are averaged over about 0.1 eV.", "A label such as Al1 counts that element's sites, in the structure's order.", "The formation energy is relative to hcp Y (ferromagnetic in r²SCAN, unlike the real metal; the moments lower that metal by about 40 meV per Y atom), fcc Au and fcc Al.", "Our list of phases has no other structure of this formula, so none was compared."], "values": {"formation_energy_eV_per_atom": -0.658, "energy_above_hull_meV_per_atom": 33, "cohesive_energy_eV_per_atom": 4.3, "band_gap_eV": 0.0, "states_at_fermi_level_per_eV_per_atom": 0.48, "unenhanced_sommerfeld_coefficient_mJ_per_K2_per_mol_of_atoms": 1.13, "density_g_per_cm3": 7.13, "volume_Å3_per_atom": 19.7, "magnetic_order": "none", "formation_energy_with_spin_orbit_eV_per_atom": -0.69, "band_gap_with_spin_orbit_eV": 0.0, "states_at_fermi_level_with_spin_orbit_per_eV_per_atom": 0.47, "dimensions_of_bonding": 3, "is_polar": false, "nearest_neighbours_Å": {"Au–Al": 2.51, "Y–Au": 3.21}, "neighbours": {"Y": "6 Au at 3.21 Å and 9 Al (3 at 3.25 and 6 at 3.42 Å)", "Au": "5 Al (2 at 2.51, 1 at 2.52 and 2 at 2.65 Å) and 4 Y at 3.21 Å", "Al1": "2 Au at 2.51 Å, 6 Al (2 at 2.60 and 4 at 2.93 Å) and 2 Y at 3.25 Å", "Al2": "3 Au (1 at 2.52 and 2 at 2.65 Å), 4 Al at 2.93 Å and 4 Y at 3.42 Å"}, "lowest_mixture_of_other_formulas": [{"formula": "Y3Au4Al7", "space_group": "C2/m", "share_of_atoms": 0.636, "formation_energy_eV_per_atom": -0.75, "structure_is_from": "Alexandria"}, {"formula": "YAu3Al7", "space_group": "R-3c", "share_of_atoms": 0.25, "formation_energy_eV_per_atom": -0.564, "structure_is_by_analogy": true}, {"formula": "YAuAl3", "space_group": "I4mm", "share_of_atoms": 0.114, "formation_energy_eV_per_atom": -0.65, "structure_is_by_analogy": true}], "energy_above_that_mixture_meV_per_atom": 33}, "structure": {"cell": {"a": 7.727, "c": 4.191}, "sites": [["Y", "2c", "1/3", "2/3", 0], ["Au", "3g", 0.3728, 0, 0.5], ["Al", "3f", 0.1946, 0, 0], ["Al", "3g", 0.6983, 0, 0.5]], "relaxed_in": "r²SCAN", "before_relaxation": {"source": "a calculated one from the Alexandria database", "space_group": "P-62m", "cell": {"a": 7.839, "c": 4.138}, "sites": [["Y", "2c", "1/3", "2/3", 0], ["Au", "3g", 0.3747, 0, 0.5], ["Al", "3f", 0.1916, 0, 0], ["Al", "3g", 0.6981, 0, 0.5]]}}, "notes_on_the_results": {"notes": ["No lower state came from starting with parallel or opposed spins."]}, "run_times": {"relaxation_and_ground_state": ["The learned potential PET-MAD, first guess at the structure, which DFT may not use (11 atoms): 12 s on 4 vCPUs (Intel Xeon).", "Our DFT code, r²SCAN single point, 9 runs (11 atoms): from 7 s (225 k-points, light settings) to 21 s (225 k-points, spin-polarised, light settings) on 4 vCPUs (AMD EPYC), summing to 2.2 min.", "Our DFT code, r²SCAN single point, 3 runs (22 atoms, spin-polarised, light settings): from 11 s (5×5×5 k-mesh) to 23 s (162 k-points) on 16 vCPUs (AMD EPYC), summing to 46 s.", "Our DFT code, r²SCAN relaxation (11 atoms, 225 k-points, 6 steps): 10 s on 16 vCPUs (AMD EPYC).", "Our DFT code, r²SCAN single point with band energies (11 atoms, 250 k-points, bands at 120 k-points): 12 s on 16 vCPUs (AMD EPYC).", "Our DFT code, r²SCAN single point with density of states (11 atoms, 112 k-points, 896-point k-mesh for the density of states): 12 s on 4 vCPUs (AMD EPYC).", "Our DFT code, r²SCAN+SOC single point with density of states (11 atoms, 112 k-points, 896-point k-mesh for the density of states): 23 s on 16 vCPUs (AMD EPYC).", "Together these used 35 vCPU-minutes."]}}